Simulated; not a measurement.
{"formula": "Ho2Cu2O5", "space_group": "Pna2_1", "property": "magnetic ground state among collinear orders", "method": {"name": "r²SCAN+U (U = 3 eV on Cu)", "program": "our DFT code", "known_error": "It can choose the wrong order, or give one to a crystal that really has none, and on three antiferromagnets of divalent Cu in our tests, r²SCAN with a U made the strongest coupling 1.3 to 1.9 times the measured one. Its competing phases and elements may have used any of our builds. Put on one zero, their energies agreed within 0.13 meV per atom in nine of ten, but about one magnetic run in fifty ended in another state."}, "notes": ["The moments are spins alone, and a site's is that within a sphere whose radius is about 0.4 of its atom's shortest bond.", "A label such as Cu1 counts that element's sites, in the structure's order.", "Ho is calculated as trivalent, with its 4f electrons held in the core, so their moment and levels are left out. Its PAW file is pslibrary's, regenerated with an added f projector that was set by agreement with VASP.", "In our tests on ten oxides and oxychlorides of divalent Cu, the gap in r²SCAN with a U missed measured ones by 0.4 eV on average, and was from 1.0 too narrow to 0.4 too wide."], "caution": "Some of these results are doubtful; see the notes after them.", "structure": {"cell": {"a": 10.77, "b": 3.469, "c": 12.42}, "sites": [["Ho", "4a", 0.043, 0.2201, 0], ["Ho", "4a", 0.2073, 0.2196, 0.3295], ["Cu", "4a", 0.0112, 0.3407, 0.7165], ["Cu", "4a", 0.2383, 0.1552, 0.6135], ["O", "4a", 0.0721, 0.278, 0.5666], ["O", "4a", 0.0755, 0.7256, 0.3556], ["O", "4a", 0.1248, 0.331, 0.1648], ["O", "4a", 0.1748, 0.7225, 0.9746], ["O", "4a", 0.1773, 0.2165, 0.7639]], "relaxed_in": "r²SCAN+U (U = 3 eV on Cu)", "starting_structure": "a measured one from the Crystallography Open Database"}, "values": {"magnetic_order_without_4f_moments": "antiferromagnetic", "kind_of_order_is_decided_in_this_method": false, "net_moment_without_4f_moments_μB_per_formula_unit": 0.0, "site_moments_without_4f_moments_μB": {"Cu1": [0.67, -0.67], "Cu2": [0.67, -0.67], "O1": [0.15, -0.15], "O2": [0.07, -0.07], "O3": [0.16, -0.16], "O4": [0.07, -0.07], "O5": [0.15, -0.15]}, "list_of_orders": [{"order": "the ground state's order (spins opposed in none of the Cu1–Cu2 pairs at 2.83 Å, none at 3.20 Å, none of the Cu1–Cu1 pairs at 3.47 Å, none at 5.42 Å and all of the Cu1–Cu2 pairs at 5.73 Å)", "energy_meV_per_magnetic_atom": -0.5}, {"order": "parallel spins", "energy_meV_per_magnetic_atom": 0}, {"order": "spins opposed in none of the Cu1–Cu2 pairs at 2.83 Å, none at 3.20 Å, all of the Cu1–Cu1 pairs at 3.47 Å, none at 5.42 Å and half of the Cu1–Cu2 pairs at 5.73 Å", "energy_meV_per_magnetic_atom": 0.6}, {"order": "spins opposed in all of the Cu1–Cu2 pairs at 2.83 Å, none at 3.20 Å, none of the Cu1–Cu1 pairs at 3.47 Å, all at 5.42 Å and all of the Cu1–Cu2 pairs at 5.73 Å", "energy_meV_per_magnetic_atom": 7.8}]}, "ground_state": {"method": "r²SCAN+U", "program": "our DFT code", "energy_above_hull_meV_per_atom": 20}, "notes_on_the_results": {"notes": ["By their coarse meshes of k-points, the list's energies can be several meV off.", "The magnetic order is undecided, since the lowest states are too close to rank with confidence. One of them has a net moment of 2.0 μB per formula unit, and the values are for another. Spins are parallel out to 5.42 Å, and opposed in all of the Cu1–Cu2 pairs at 5.73 Å and in all at 5.88 Å. The spins form (001) layers 1.3 to 4.9 Å apart, two up and two down.", "This is the lowest state found from 50 collinear starts. The list's distances and energies, per Cu, are from rougher runs with fewer k-points, on the structure relaxed from parallel spins. With the full k-points, and relaxed only where that promised a gain, this state lies 0.5 meV per Cu below parallel spins. Relaxing this order promised next to no gain, so its structure is the one to which the parallel start relaxed. The gap depends on the order: in r²SCAN+U and on the same k-points, another state, with a net moment of 2.0 μB per formula unit, has a gap that is 0.15 eV narrower. The list leaves out further states, from +3.2 up.", "The electrons with a U may settle in several states, and this is the lowest that a search found in this cell."]}}